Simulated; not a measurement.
{"formula": "Sr3Ir2Ge3", "space_group": "Cmcm", "property": "optical response and colour of a metal", "method": {"name": "r²SCAN", "program": "dft", "known_error": "In our tests on 21 metals, its reflectance near 633 nm missed the measured one by 4 percentage points in the median, but by 19 to 28 in copper, TiN and AuAl₂, and in an earlier test by 38 in VN."}, "notes": ["The spectrum is that of independent particles, without local fields or spin–orbit coupling. The free electrons' damping isn't calculated, but taken as 0.1 eV. The transitions between bands are smeared by 0.1 eV, and their lifetimes, which would smooth peaks and dips, are left out.", "A reflectance is a flat surface's at normal incidence, and the colour is that of its mirror reflection in daylight. They and ε are means over polarisations. The film is free-standing and has that mean ε, and the sunlight is AM1.5G. The sphere is far smaller than the wavelength, and a value for a range is a mean over photon energy.", "The lowest plasmon is taken as the first energy at which ε₁ rises through zero with an ε₂ under 2, or under 5 if that zero is sharp. The strongest peak of energy loss can lie far higher. Over 8 eV ε₁ often grazes zero, so the plasmon can be many eV wide, and another zero could have counted. Its energy hasn't been tested against measurement."], "structure": {"cell": {"a": 4.402, "b": 11.515, "c": 15.083}, "sites": [["Sr", "4c", 0, 0.1362, 0.25], ["Sr", "8f", 0, 0.4317, 0.1074], ["Ir", "8f", 0, 0.2807, 0.6038], ["Ge", "4c", 0, 0.8307, 0.25], ["Ge", "8f", 0, 0.1627, 0.0408]], "relaxed_in": "r²SCAN", "starting_structure": "a calculated one from the Alexandria database"}, "values": {"unscreened_plasma_energy_of_free_electrons_eV": 2.85, "least_unscreened_plasma_energy_over_polarisations_eV": 1.44, "polarisation_of_plasmon_and_onset": "along a", "lowest_plasmon_eV": 13.34, "interband_onset_eV": null, "reflectance_percent": {"450 nm": 38, "550 nm": 43, "633 nm": 45, "650 nm": 45}, "permittivity_at_633_nm": {"ε1": -0.57, "ε2": 11}, "interband_ε2": {"0.5 eV": 74, "0.75 eV": 42, "1 eV": 20, "1.25 eV": 14, "1.5 eV": 11, "2 eV": 11, "3 eV": 8.0, "5 eV": 6.5}, "plasmonic_quality_−ε1/ε2_at_633_nm": 0.05, "colour_CIELAB": {"L*": 72, "a*": -1, "b*": 5, "C*": 5}, "sunlight_absorbed_by_an_opaque_piece_percent": 48, "daylight_through_a_10_nm_film_percent": 41, "width_of_hyperbolic_range_eV": 0.0, "absorption_of_a_small_sphere_in_water_um2_per_um3": {"400 to 700 nm": 23, "700 to 1350 nm": 8.7}, "mean_interband_ε2_from_800_to_2500_nm": 27}, "ground_state": {"method": "r²SCAN", "program": "dft", "energy_above_hull_meV_per_atom": 67, "magnetic_order": "none"}, "notes_on_the_results": {"notes": ["The free electrons' plasma energy is 2.85 eV (4.0 along a, 1.4 along b and 2.4 along c). The plasmon is given for light polarised along a, where the crystal conducts best. That polarisation's ε₁ first rises through zero at 2.98 eV, but with an ε₂ of 6.2 that is too damped to count as a plasmon. The lowest zero that is sharp, or has little loss, is the plasmon at 13.34 eV.", "For light polarised along a, the ε₂ of the transitions between bands is already over 1 at 0.3 eV, the lowest energy that is looked at, so no onset is given. A clear window, in which it stays under 1 just above the plasmon, is looked for only where the plasmon lies under 5 eV.", "At 633 nm, by axis, ε is −4.8 + 11i along a, 4.5 + 7.0i along b and −1.4 + 15i along c. Depending on the polarisation, it reflects 55% along a, 30% along b and 51% along c, a contrast of 25 points.", "The absorption of a small sphere of it in water has no strong, clear peak between 0.5 and 5 eV, but rises to 52 μm² per μm³ by 5 eV. The sphere's plasmon needs ε₁ near −3.5 and a small ε₂.", "From 0.99 eV to 4.12 eV, ε₁ is negative for one polarisation and positive for another, and that is the widest of several such stretches. But to count as hyperbolic it has to be larger in size than ε₂ in both, and no such range is 0.05 eV wide. Within that stretch it comes nearest at 1.76 eV, where ε is −5.4 + 11i along a, 3.8 + 7.8i along b and −0.21 + 17i along c."]}, "run_times": {"this_property": ["r²SCAN single point with independent-particle optics (16 atoms, 160 k-points, 40-point k-mesh for the optics, 266 bands, k·p interpolation between the k-points): 6.5 min on 4 vCPUs (Intel Xeon)."]}}